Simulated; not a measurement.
{"material": "amorphous HfAl₂O₅", "defect": "Nb in place of Hf", "method": "These results are calculated by density functional theory, in the hybrid HSE06 unless a key names another functional. The film is modelled by 6 periodic cells, with no surface, which were chosen from 8 for a low energy and a wide gap. First the learned potential PET-MAD-S 1.6 quenched them from the melt at about 70 K/ps, with springs to keep hot anions from pairing. r²SCAN then aged each by keeping whichever of over 100 local disturbances lowered it, and r²SCAN+rVV10 relaxed it to zero stress. Plain r²SCAN then relaxed its atoms once more. Each site is a random Hf atom of a cell. The film only relaxes about the defect, and isn't melted or annealed with it, so an impurity that was there during growth may be bonded otherwise. Our plane-wave PAW DFT code relaxed each charge at fixed volume and spin, first in r²SCAN (500 eV) from distorted starts and from the neighbouring charges' structures, and then in HSE06 (450 eV) from the best of those, at the k-point (¼, ¼, ¼), with Γ too for the band edges. Spin–orbit coupling and zero-point motion are left out. Charged cells have Kumagai and Oba's correction, and vertical levels that of Gake et al., both in our own code, with the film's dielectric constants from perturbation theory in r²SCAN, at Γ in one to three of its cells.", "known_error": "In our tests, mostly on vacancies, H and main-group guests in oxides and nitrides, a site's thermodynamic level in HSE06 moved by 0.05 eV in VASP at the same structures (root mean square), by 0.2 in a cell four times as large, and by 0.2 with 60% more starts, which moved a mean of six sites by 0.1. Most hardly moved, and a few by 1 eV or more. Those starts moved HSE06's vertical levels by 0.4 eV, and formation energies in both HSE06 and r²SCAN by 0.2, apart from two sites in Si₃N₄. Where we compared them, HSE06's gaps of such cells lay from about 1.5 eV under measured ones (SiO₂ and AlN) to about 1 over (Nb₂O₅), so whether a level near an edge is in a real film's gap isn't settled.", "check_against_measurements": "In HSE06, eleven vertical levels in amorphous oxides were 0.9 eV from measured absorption, photoemission and detrapping energies (root mean square), which misses our bar of 0.6, though an absorption also has the attraction that these leave out. The error in a change was 1.2 eV, against 2.1 for predicting none. HSE06's thermodynamic levels in two silicate glasses failed against redox potentials in melts: under 80% of pairs were in order, and changes were worse than predicting none. A melt compensates each charge and these cells don't, and the errors follow the defect's charge, by about 1 eV for each unit.", "definitions": "A level is the Fermi level at which two relaxed charges are equal in energy, whatever barrier lies between them. A vertical level keeps the atoms of its first charge, and has no attraction between electron and hole. Each method's edges are its own highest filled and lowest empty levels of the same cell with nothing added. They can be tail states, and they and the film's own traps can lie on the miscoordinated atoms that a fast quench leaves. U is the level at which a charge gains an electron less that at which it loses one. It is given only at sites where every carrier is on or beside the defect, and the spin on the Nb changes in both steps with no bond between anions made or broken, so its mean needn't be the difference of the mean levels. A carrier counts as spread if under about half of it lies in a sphere of 15 atoms' volume. So small a cell can't hold a shallow, hydrogen-like state. A state with no unpaired electron is spin-restricted. Each method has its own state of each charge, which is the lowest that it found, except that one with a spread carrier has to be 0.7 eV lower to count, and one with a carrier trapped elsewhere 0.5 eV. Charges that weren't tried can be lower, as the film itself can trap further carriers. A bond is any contact within 0.45 Å of the covalent radii's sum that no third atom bridges at over 80°. Formation energies have the Fermi level at the method's own valence edge, and exchange atoms with bcc Nb and hcp Hf. They leave out what the glass itself gained, where undoing the defect shows a gain. If the Nb held all the change, its formal valence would be the charge plus 4. An atom's spin or share is that in its Voronoi cell.", "charges_tried": ["+1", "0", "−1"], "site": "6 of 6", "place_angstrom": [10.67, 1.09, 0.13], "bonds_of_the_Hf_that_was_there_in_r2scan": "O at 2.00, O at 2.03, O at 2.03, O at 2.08, O at 2.19, O at 2.27 Å", "the_host_cells_atoms_by_number_of_bonds_in_r2scan": {"Al": {"4": 12, "5": 16}, "Hf": {"5": 1, "6": 6, "7": 6, "8": 1}, "O": {"2": 1, "3": 59, "4": 10}}, "structure_before_relaxing_made_from_the_r2scan_host": {"lattice_angstrom": [[10.791, 0.1, -0.042], [0.098, 10.955, 0.252], [-0.041, 0.252, 10.757]], "positions_angstrom": {"Al1": [6.26, 1.24, 0.0], "Al2": [2.2, 8.17, 2.0], "Al3": [8.25, 2.68, 8.55], "Al4": [1.73, 4.39, 8.65], "Al5": [5.03, 7.85, 1.93], "Al6": [6.22, 3.87, 6.17], "Al7": [8.32, 8.06, 10.44], "Al8": [5.21, 2.36, 2.54], "Al9": [2.79, 6.66, 9.93], "Al10": [5.79, 10.55, 2.61], "Al11": [7.37, 8.32, 4.0], "Al12": [9.44, 3.88, 0.47], "Al13": [7.8, 1.38, 5.52], "Al14": [8.97, 5.98, 2.09], "Al15": [10.79, 7.15, 8.44], "Al16": [3.87, 10.4, 11.01], "Al17": [1.21, 5.73, 1.28], "Al18": [8.58, 11.52, 2.58], "Al19": [5.78, 8.23, 9.68], "Al20": [8.44, 5.61, 4.8], "Al21": [10.71, 4.69, 6.47], "Al22": [3.26, 4.06, 3.18], "Al23": [4.01, 8.1, 4.74], "Al24": [6.09, 8.08, 6.47], "Al25": [4.8, 5.66, 8.22], "Al26": [1.66, 9.48, 9.8], "Al27": [0.92, 7.46, 5.62], "Al28": [5.47, 5.59, 3.84], "Hf29": [10.23, 8.89, 2.64], "Hf30": [9.37, 9.44, 5.95], "Hf31": [7.17, 10.64, 8.34], "Hf32": [10.33, 0.57, 7.71], "Hf33": [10.05, 2.88, 3.55], "Hf34": [2.32, 0.38, 2.7], "Hf35": [3.43, 1.25, 8.37], "Hf36": [2.83, 5.14, 5.9], "Hf37": [5.97, 4.76, 0.58], "Hf38": [4.91, 0.54, 5.57], "Hf39": [1.71, 1.91, 5.59], "Hf40": [2.41, 3.09, 0.57], "Hf41": [7.77, 5.65, 8.47], "O42": [0.86, 5.72, 5.5], "O43": [2.72, 6.77, 0.94], "O44": [7.21, 1.45, 9.35], "O45": [5.57, 7.2, 4.8], "O46": [9.09, 5.53, 6.43], "O47": [10.81, 8.14, 6.98], "O48": [5.6, 0.9, 3.52], "O49": [2.68, 7.49, 5.71], "O50": [5.9, 4.79, 9.34], "O51": [7.29, 10.73, 6.12], "O52": [8.58, 4.13, 9.64], "O53": [1.34, 9.62, 2.91], "O54": [8.56, 1.6, 7.09], "O55": [5.67, 6.25, 2.12], "O56": [6.11, 2.66, 1.03], "O57": [10.48, 11.08, 5.95], "O58": [9.45, 4.78, 3.56], "O59": [13.15, 9.38, 0.61], "O60": [-0.23, 8.3, 4.61], "O61": [5.24, 0.49, 7.6], "O62": [3.12, 10.33, 9.27], "O63": [6.23, 6.52, 7.42], "O64": [3.43, 2.3, 2.33], "O65": [1.74, 5.21, 10.32], "O66": [4.63, 0.95, 10.21], "O67": [6.18, 8.89, 2.85], "O68": [10.48, 3.11, 5.49], "O69": [4.88, 9.38, 5.66], "O70": [2.99, 0.43, 4.6], "O71": [7.94, 4.74, 1.31], "O72": [0.72, 7.22, 2.28], "O73": [6.04, 8.93, 8.05], "O74": [3.65, 8.19, 3.02], "O75": [0.9, 1.64, 3.52], "O76": [6.84, 4.92, 4.86], "O77": [8.54, 1.55, 3.9], "O78": [2.66, 2.94, 9.29], "O79": [6.27, 2.23, 5.59], "O80": [9.27, 2.2, 1.54], "O81": [0.21, 5.32, 8.19], "O82": [8.55, 9.76, 3.69], "O83": [9.18, 7.19, 9.13], "O84": [7.08, 11.22, 1.61], "O85": [5.12, 3.91, 3.25], "O86": [10.29, 5.37, 1.04], "O87": [3.62, 1.88, 6.47], "O88": [7.38, 3.86, 7.48], "O89": [9.89, 10.69, 1.68], "O90": [5.02, 8.71, 0.38], "O91": [1.57, 3.71, 6.96], "O92": [3.66, 5.63, 4.08], "O93": [1.4, 7.78, 9.37], "O94": [8.26, 6.88, 3.54], "O95": [2.59, 3.49, 4.71], "O96": [9.1, 9.95, 7.92], "O97": [0.3, 10.55, 9.79], "O98": [7.71, 8.2, 5.74], "O99": [4.42, 7.06, 9.39], "O100": [9.05, 7.74, 1.29], "O101": [0.27, 3.23, 10.95], "O102": [1.8, 1.01, 0.75], "O103": [1.81, 4.34, 2.19], "O104": [6.94, 6.92, 10.24], "O105": [2.96, 5.63, 8.12], "O106": [7.37, 9.47, 10.03], "O107": [9.83, 1.94, 9.12], "O108": [1.49, 0.99, 7.46], "O109": [4.17, 10.64, 2.01], "O110": [4.07, 4.28, 0.65], "O111": [4.7, 4.6, 6.67], "Nb112": [10.67, 1.09, 0.13]}}, "gap_in_hse06_ev": 5.51, "gap_in_r2scan_ev": 4.44, "levels": [{"charges": "+1/0", "above_valence_edge_in_hse06_ev": 3.56, "below_conduction_edge_in_hse06_ev": 1.95, "above_valence_edge_in_r2scan_ev": 2.91}, {"charges": "0/−1", "above_valence_edge_in_hse06_ev": 4.46, "below_conduction_edge_in_hse06_ev": 1.04, "above_valence_edge_in_r2scan_ev": 3.67}], "vertical_levels": [{"from_charge": "+1", "to_charge": "0", "above_valence_edge_in_hse06_ev": 4.74, "below_conduction_edge_in_hse06_ev": 0.77}, {"from_charge": "0", "to_charge": "+1", "above_valence_edge_in_hse06_ev": 2.37, "below_conduction_edge_in_hse06_ev": 3.14}, {"from_charge": "0", "to_charge": "−1", "above_valence_edge_in_hse06_ev": 5.74, "below_conduction_edge_in_hse06_ev": -0.23, "notes_on_hse06": ["Here it lies within the conduction band."]}, {"from_charge": "−1", "to_charge": "0", "above_valence_edge_in_hse06_ev": 3.05, "below_conduction_edge_in_hse06_ev": 2.45}], "u_by_charge_in_hse06_ev": {"0": 0.9}, "states_in_hse06": [{"charge": "+1", "unpaired_electrons": 0, "lowest_of_the_charges_tried_at_fermi_levels": "below 3.56 eV", "formation_energy_in_r2scan_ev": 0.43, "correction_included_in_hse06_ev": 0.05, "bonds_of_the_added_Nb": "O at 1.90, O at 1.91, O at 1.93, O at 1.99, O at 2.12, O at 2.17 Å", "unpaired_electrons_tried_in_either_method": [0], "starts": {"HSE06": 1, "r²SCAN": 6}, "largest_force_ev_per_angstrom": 0.04, "relaxed_positions_of_atoms_that_moved_over_0.15_angstrom": {"O54": [8.7, 1.73, 7.11], "O107": [9.71, 1.82, 9.3]}}, {"charge": "0", "unpaired_electrons": 1, "carriers": "on or beside the defect", "lowest_of_the_charges_tried_at_fermi_levels": "above 3.56 eV and below 4.46 eV", "formation_energy_in_r2scan_ev": 3.34, "bonds_of_the_added_Nb": "O at 2.00, O at 2.00, O at 2.00, O at 2.02, O at 2.19, O at 2.24 Å", "atoms_with_most_spin": [{"atom": "Nb112", "spin": 0.78}], "unpaired_electrons_tried_in_either_method": [1], "starts": {"HSE06": 1, "r²SCAN": 9}, "largest_force_ev_per_angstrom": 0.012}, {"charge": "−1", "unpaired_electrons": 2, "carriers": "on or beside the defect", "lowest_of_the_charges_tried_at_fermi_levels": "above 4.46 eV", "formation_energy_in_r2scan_ev": 7.01, "correction_included_in_hse06_ev": 0.22, "bonds_of_the_added_Nb": "O at 2.05, O at 2.07, O at 2.13, O at 2.18, O at 2.20, O at 2.39 Å", "atoms_with_most_spin": [{"atom": "Nb112", "spin": 1.51}], "unpaired_electrons_tried_in_either_method": [0, 2], "starts": {"HSE06": 1, "r²SCAN": 10}, "largest_force_ev_per_angstrom": 0.023, "relaxed_positions_of_atoms_that_moved_over_0.15_angstrom": {"Al18": [8.62, 11.74, 2.42], "O51": [7.14, 10.7, 6.06], "O54": [8.42, 1.48, 7.08], "O80": [9.3, 2.34, 1.59], "O82": [8.57, 9.58, 3.8], "O102": [1.72, 1.09, 0.87], "O107": [9.92, 2.06, 8.87], "Nb112": [10.57, 1.12, -0.03]}}]}